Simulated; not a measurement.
{"formula": "ZrPt6Cd", "space_group": "P4/mmm", "property": "Bader charges", "method": {"name": "r²SCAN, with Bader's analysis of the density", "program": "our DFT code", "known_error": "In our tests on over 100 crystals, our DFT code's and VASP's mean charges of an element differed by 0.01 e in the median, and by about 0.3 e at most, in perchlorates, where our DFT code's match a calculation with all the electrons."}, "notes": ["Sites are numbered by element in the order of the structure's list, and are given only where an element's atoms differ by 0.05 e or more.", "A Bader charge is not an oxidation state: in a salt it's usually smaller, and in an alloy it also counts how the atoms share the space.", "Our own script averages the atoms' charges, and gives any maximum of the density on a bond between two like atoms of a non-metal or metalloid to those atoms.", "Electrons between the atoms, as in an electride, count as an atom's unless the density has a maximum there.", "The values leave out spin–orbit coupling."], "values": {"mean_charges_e": {"Zr": 1.96, "Pt": -0.45, "Cd": 0.73}, "charges_of_unlike_sites_e": {"Pt1": -0.55, "Pt2": -0.31, "Pt3": -0.46}, "mean_basin_volumes_Å3": {"Zr": 11.2, "Pt": 17.4, "Cd": 13.2}}, "structure": {"cell": {"a": 4.024, "c": 7.974}, "sites": [["Zr", "1a", 0, 0, 0], ["Pt", "1c", 0.5, 0.5, 0], ["Pt", "1d", 0.5, 0.5, 0.5], ["Pt", "4i", 0, 0.5, 0.2466], ["Cd", "1b", 0, 0, 0.5]], "relaxed_in": "r²SCAN", "starting_structure": "a calculated one from the Alexandria database"}, "ground_state": {"method": "r²SCAN", "program": "our DFT code", "energy_above_hull_meV_per_atom": 0, "magnetic_order": "none"}, "run_times": {"this_property": ["Our DFT code, r²SCAN single point with Bader charges (8 atoms, 648 k-points): 35 s on 4 vCPUs (Intel Xeon)."]}}